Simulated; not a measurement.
{"defect": "a dangling bond on Si, backed by three Si", "passivant": "P in place of the Si", "place": "0.7 Å into the Si from interface 1, the upper (001) face of Si under HfSiO₄", "stack": "HfSiO₄ on Si(001)", "series": ["one dangling bond's passivants (at H114, a dangling bond on Si, backed by three Si) in a stack of HfSiO₄ on Si(001), by the passivant", "P in place of the Si on the dangling bonds in a stack of HfSiO₄ on Si(001)"], "model": "The clean cell has 234 atoms and is 10.9 × 10.9 Å in the plane. It repeats 17 Å of Si and 16 Å of amorphous HfSiO₄, with no vacuum. The cell is a periodic stack of 17 Å of Si(001), at its own r²SCAN lattice in the plane, and 16 Å of amorphous HfSiO₄, of about 5.5 g/cm³. The channel's two faces have 24 Si–O and 4 Si–H bonds, and 2 Si–Si between their own atoms. The film has just enough oxygen to close every shell. The learned potentials NEP89 and PET-MAD melted the film and cooled it over about 160 ps, with restraints that kept the faces' chosen bonds, the layers and a small dipole, and kept it from crystallising. It was chosen from several such quenches for a clean gap and a weak field in the channel, in r²SCAN. r²SCAN made and undid 24 defects in it, to let it settle, and relaxed its atoms and its period. A real interface has many local structures, and this is only one model.", "method": "Plane-wave PAW DFT in our DFT code, with waves that fade out about a cutoff of 510 eV and end at 561, the one k-point (¼, ¼, ¼) and 0.01 eV of Gaussian smearing. The meta-GGA r²SCAN and the screened hybrid HSE06 each relaxed all the atoms, at a fixed lattice. The learned potential PET-MAD, which knows no charge, relaxed 11 starts of the bare defect and 14 with the passivant, and proposed their forms. Rough neutral single points, and then the relaxed states' orbitals, suggested which charges could be stable with the Fermi level between about -1.6 and 2.7 eV on HSE06's scale below. No charge past ±4 was tried, nor past ±2 in a cell that differs from the clean one only by an O atom or an added H. r²SCAN relaxed the likeliest forms, and any that were built by rule, with the charge +1, 0 or −1 when bare and 0, −1 or −2 with the passivant. HSE06 relaxed the lowest of them, and further starts. Each charge's lowest state was then solved again with a free spin and a search for lower electronic states. A charge counts only if it stays at the defect, and its periodic images are removed by this study's own solution of Komsa and Pasquarello's model for layered dielectrics. The single points are only of the charges that HSE06 holds. So small a cell can't show a shallow level. A layer's band edges are calculated apart, in the same functional on a k-mesh, and lined up by the potential at its inner atoms. They are the bulk material's, and lack a thin layer's confinement, though a monolayer's are those of the lone sheet. A crystal's have r²SCAN's shift from spin–orbit coupling, which nothing else has, and a glass's lie in the tails of its bands. No energy has vibrations or temperature.", "known_errors": "Against 10 measured activation energies of H₂'s reaction with dangling bonds and of the H's loss, with zero-point terms, HSE06 was 0.35 eV off on average (16% of their size). That missed our marks, but beat predicting no change between like cases. The others' mean misses were: HISS 0.36 eV (17%), r²SCAN 0.39 eV (18%). At the Si and Ge of a channel, its barriers counted from H₂ in the gas were on average 0.33 eV too low (21%), and its energies to free an H atom 0.48 eV too high (18%). Some of the measured barriers count from H₂ dissolved in the oxide, which could move that first error by 0.1 eV (6%) either way. Those are all in Si, SiGe, SiC or SiO₂, and no other material's, passivant's or step's energy was checked. r²SCAN's anharmonic X–H stretches were on average 2.6% from 12 measured ones, some of them on free surfaces. That failed our check, as it did no better between like cases than predicting no change. Against 10 measured levels of dangling bonds at Si and SiC under SiO₂, HSE06 was 0.58 eV off on average (28% of the gap). That failed our check, as it did no better between like cases than predicting no change. On Si its +1/0 levels were on average 0.31 eV too low (28%), and its 0/−1 levels 0.13 eV too high (12%). On SiC those of a C adatom over a second-layer C, which may not be the measured centre, were 2.01 eV too high (62%). Against 46 measured levels of main-group defects in bulk crystals, placed in the middle of such stacks' channels, HSE06 gave a value for 43, and was 0.13 eV off on average (7% of the gap). That missed our marks, but beat predicting no change between like cases. Against 24 measured levels of transition metals placed likewise, HSE06 was 0.18 eV off on average (13% of the gap). That passed our check. Against 9 measured levels in insulators, which are less surely assigned, HSE06 gave a value for 7, and was 0.54 eV off on average (8% of the insulator's calculated gap), mostly too low. That missed our marks, but beat predicting no change between like cases. Against 36 measured valence offsets at insulators, HSE06 was 0.73 eV off on average (36% of their size), mostly too low. That missed our marks, but beat predicting no change between like cases. HSE06's isotropic hyperfine couplings were a median of 22% from 9 measured ones. That missed our marks, but beat predicting no change between like cases. A 4×4 k-mesh moved r²SCAN's formation energies of seven defects by up to 0.03 eV (about 1%) in a stack on Si that is 12 Å wide, and a Si vacancy's by 0.18 eV (about 5%) in one of 11 Å. The search for forms had one round unless the method says two, and it can miss a lower one, above all in a glass. After one round, a harder search put some charge over 0.1 eV lower in r²SCAN in 18 of 70 random defects, by 0.55 eV on average (19% of those formation energies) and up to 1.3. After two, a third round did so in 8 of 50 others, by 0.47 eV on average (23% of those formation energies) and up to 1.0. A state with fewer than two unpaired electrons had our DFT code's light search for lower electronic states, and its standard one lowered none of 180 such states. In 139 defects, VASP's r²SCAN levels on the same structures differed by 0.02 eV on average (0.8% of the first layer's HSE06 gap). In 73 cases drawn at random, a wider search from another seed found a passivated form over 0.1 eV lower in r²SCAN for 21, by up to 3.44 eV (74% of its binding energy). In 69 cases, VASP's r²SCAN binding energy on the same structures differed by 0.03 eV on average (0.5%).", "notes": ["With the passivant: Other charges were tried only in r²SCAN, which gave none that HSE06 took up. This cell can't show a shallow level."], "conventions": "Edges, levels and orbitals count from each functional's own valence edge of Si, where that layer comes nearest to the bare defect. A built-in field makes that edge vary with depth, which moves any energy that changes the charge. A binding energy is what it takes to remove the passivant, and a reaction energy is negative where passivation gives energy off. A solid element has its r²SCAN structure, a dense k-mesh, and no spin unless it's Cr, Mn, Fe, Co or Ni. An energy at an edge or at mid-gap has the Fermi level there in Si, and each defect in its lowest held charge. Atoms keep their numbers in the clean stack, added ones follow those, and z runs across the layers. Each near atom is at its periodic image nearest the defect, so a bond may cross the cell's edge. An IAO charge is an atom's charge in our DFT code's intrinsic atomic orbitals.", "band_edges_eV": {"HSE06": {"Si": {"valence": 0.0, "conduction": 1.13}, "amorphous HfSiO₄": {"valence": -2.76, "conduction": 3.14}}, "HISS": {"Si": {"valence": 0.0, "conduction": 1.41}, "amorphous HfSiO₄": {"valence": -3.17, "conduction": 3.57}}, "TASK": {"Si": {"valence": 0.0, "conduction": 1.0}, "amorphous HfSiO₄": {"valence": -2.51, "conduction": 3.2}}, "r²SCAN": {"Si": {"valence": 0.0, "conduction": 0.76}, "amorphous HfSiO₄": {"valence": -2.22, "conduction": 2.53}}, "G₀W₀ from HSE06, in the bulk crystal, on HSE06's scale, with no like correction to the defect's levels": {"known_error": "G₀W₀'s edges aren't shown to be better than the hybrids'. It has no vertex terms or vibrations, its gap of Si is 1.41 eV, or 26% over the 1.12 measured at room temperature, and a start from r²SCAN made seven crystals' gaps 6 to 15% narrower.", "Si": {"valence": -0.55, "conduction": 0.86}}}, "reaction_energy_at_mid-gap_eV": {"exchanging atoms with black P and Si": {"HSE06": -1.45, "HISS": -1.46, "r²SCAN": -1.4}}, "effect on the gap of Si": {"bare, it has a deep level in the gap; with the passivant, it is neutral across the gap": ["HSE06", "HISS", "r²SCAN"]}, "lowest_held_charges_as_the_Fermi_level_rises_through_that_gap": {"bare": {"HSE06": ["+1", "0", "−1"], "HISS": ["+1", "0", "−1"], "TASK": ["0", "−1"], "r²SCAN": ["0", "−1"]}, "passivated": {"HSE06": ["0"], "HISS": ["0"], "r²SCAN": ["0"]}}, "charge_transition_levels_eV": {"bare": {"+1/0": {"HSE06": 0.11, "HISS": 0.24, "TASK": -0.21, "r²SCAN": -0.16}, "0/−1": {"HSE06": 0.93, "HISS": 1.3, "TASK": 0.73, "r²SCAN": 0.67}}, "passivated": "No deep level was found."}, "agreement_of_the_functionals": {"all_give_the_reaction_with_the_elements_one_sign": true, "all_give_one_effect_on_the_gap": true}, "bare_at_mid-gap_in_HSE06": [{"charge": "0", "net_spin_moment_mu_B": 1, "atoms": [{"atom": "Si103", "bonds_angstrom": {"Si92": 2.32, "Si93": 2.329, "Si104": 2.368}, "bond_angles_degrees": [108.1, 108.4, 116.0], "iao_charge": -0.03, "iao_charge_in_the_clean_stack": 0.06}], "largest_move_of_a_host_atom_angstrom": {"within 5 Å": 0.08, "beyond": 0.04}, "hirshfeld_spins": {"Si103": 0.57}, "hyperfine_couplings_MHz": [{"atom": "Si103", "isotope": "Si-29", "isotropic": -287.6, "principal_values": [-425.4, -218.8, -218.5]}, {"atom": "Si88", "isotope": "Si-29", "isotropic": -56.4, "principal_values": [-62.0, -54.7, -52.6]}, {"atom": "Si87", "isotope": "Si-29", "isotropic": -49.5, "principal_values": [-55.0, -47.9, -45.7]}, {"atom": "Si104", "isotope": "Si-29", "isotropic": -8.0, "principal_values": [-15.1, -5.4, -3.5]}], "localised_orbitals": [{"eV": -0.22, "spin": "up", "filling": 1.0, "share_on_the_near_atoms": 0.49, "largest_shares": {"Si103": 0.24, "Si88": 0.04}}, {"eV": 1.25, "spin": "down", "filling": 0.0, "share_on_the_near_atoms": 0.67, "largest_shares": {"Si103": 0.34}}], "included_correction_for_periodic_images_eV": 0.0}], "passivated_in_HSE06": [{"charge": "0", "net_spin_moment_mu_B": 0, "atoms": [{"atom": "P235", "bonds_angstrom": {"Si92": 2.283, "Si93": 2.299, "Si104": 2.324}, "bond_angles_degrees": [101.9, 102.9, 109.6], "iao_charge": -0.26}], "new_bonds_angstrom": {"Si92–P235": 2.28, "Si93–P235": 2.3, "Si104–P235": 2.32}, "largest_move_of_a_host_atom_angstrom": {"within 5 Å": 0.11, "beyond": 0.04}, "included_correction_for_periodic_images_eV": 0.0, "near_atoms_angstrom": {"P235": [0.0, 0.0, 0.0], "Si92": [-1.62, 1.0, -1.25], "Si93": [1.0, -1.67, -1.22], "Si104": [1.67, 1.61, 0.06], "O115": [2.02, 1.63, 1.66], "Si88": [2.27, -0.45, -2.79], "Si87": [-0.41, 2.4, -2.69], "O135": [-1.25, -0.8, 3.44], "Si100": [-2.82, 2.64, 0.02], "Si96": [3.48, 0.95, -1.38], "Si95": [0.91, 3.61, -1.12], "Si102": [2.74, -2.85, 0.0], "Si85": [-0.43, -3.08, -2.54], "Si84": [-3.08, -0.38, -2.57], "O209": [-1.44, 1.88, 3.27], "O106": [3.78, -1.65, 0.44], "O105": [-1.74, 3.78, 0.72]}}], "charges_tried_and_not_held_with_the_passivant": {"r²SCAN": {"−1": "an electron lay in the stack's own empty states, wholly or in part", "−2": "an electron lay in the stack's own empty states, wholly or in part"}}, "run_times": ["r²SCAN relaxation in our DFT code, 10 runs (233 to 234 atoms): 97 to 474 s each on 16 vCPUs (AMD EPYC, Intel Xeon).", "search of the defect's forms with the learned potential PET-MAD, 2 runs (233 atoms): 129 to 216 s each on 16 vCPUs (AMD EPYC, Intel Xeon).", "r²SCAN single point with a search for lower states in our DFT code, 4 runs (233 to 234 atoms): 191 to 447 s each on 16 vCPUs (AMD EPYC, Intel Xeon).", "r²SCAN rough single points on the proposed forms in our DFT code, 2 runs (233 atoms): 151 to 202 s each on 16 vCPUs (AMD EPYC 9755, Intel Xeon).", "HSE06 relaxation in our DFT code (234 atoms): 419 s on 16 vCPUs (AMD EPYC).", "HSE06 single point with a search for lower states in our DFT code, 4 runs (233 to 234 atoms): 41 to 55 s each on one H200.", "HSE06 relaxation in our DFT code, 3 runs (233 atoms): 15 to 24 s each on one H200.", "HISS single point with a search for lower states in our DFT code, 3 runs (233 atoms): 66 to 104 s each on one H200.", "HISS single point with a search for lower states in our DFT code, 2 runs (233 to 234 atoms): 67 to 94 s each on one H100.", "TASK single point with a search for lower states in our DFT code, 4 runs (233 to 234 atoms): 209 to 631 s each on 16 vCPUs (AMD EPYC, Intel Xeon).", "r²SCAN relaxation in our DFT code, 6 runs (233 atoms): 12 to 20 s each on one H100.", "r²SCAN single point with a search for lower states in our DFT code (233 atoms): 16 s on one H100.", "HSE06 relaxation in our DFT code (233 atoms): 16 s on one H100.", "HSE06 single point with a search for lower states in our DFT code (233 atoms): 48 s on one H100."]}